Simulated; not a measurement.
{"film": "amorphous In–Zn oxide (In:Zn = 1:1)", "defect": "one H in an oxygen vacancy", "method": "Plane-wave PAW DFT in VASP 6.6.1, with the potentials In_d, Ga_d_GW, Zn, O and H, at 450 eV, in a periodic amorphous cell of about 72 metal atoms, made self-consistent at the one k-point (¼, ¼, ¼). Each run begins with a rough one in PBEsol, which in a charged cell gives a BRMIX warning, as it starts from neutral atoms. Every run is a single point at a structure that r²SCAN relaxed in our DFT code, in a cell that a learned potential had quenched. A defect's structure is a minimum from a search about one site. It needn't be the lowest there, nor its charge the stable one. The cell has one defect for about 100 O, and a uniform background cancels any charge. Its O are matched to the perfect film's by the least movement, which also names any vacant site, and a distance from the defect is from the nearest of that site and its H. r²SCAN and LAK are meta-GGAs, and HSE06 is a screened hybrid. A quadrupole coupling, as NMR sees it, is C_Q = eQV_zz/h, where V_zz is the largest principal value in size of the electric field gradient at the nucleus, with the atoms at rest and no spin. η is that tensor's asymmetry, from 0 to 1, and near 1 the sign of C_Q means little. Q is 2.85783 for ²H, −25.58 for ¹⁷O, 772 for ¹¹⁵In, 107 for ⁷¹Ga and 122 for ⁶⁷Zn, in mb (Pyykkö, Mol. Phys. 116, 1328, 2018), the last good to 8%. The cores are frozen, so their polarisation is left out. The atoms described are any H, any hydroxyl's O, the nearest metal to any H on metal and, where electrons are trapped, the nearby metal or pair of metals whose spheres gain most s electrons in r²SCAN. Beside an H, those must also match the metals that hold the electrons in our DFT code. If that leaves no O or no metal, the most changed one is added, which is that within 4 Å whose 1s level the defect moves most, up or down. In, Ga and Zn count as bonded to O within 2.65, 2.35 and 2.5 Å, and to H within 2.45, 2.2 and 2.25, and H to O within 1.3.", "film's_making": "The film is modelled by 7 cubic, periodic and stoichiometric cells of 162 atoms, with no surface and no hydrogen of their own. A learned potential cooled each from a melt, at 10 K/ps from 1,900 to 700 K, at no pressure. 5 more of this film's cells were dropped for beginning to crystallise. r²SCAN relaxed the cells to zero pressure, though a cube keeps a shear stress of about 1 GPa, and aged them: it put a vacancy (neutral, and +2) or a proton at each O, or a hydride beside each metal atom, relaxed, undid that and relaxed again, and kept any form that was over 0.04 eV lower with no O–O or metal–metal bond. A wider search can still find lower ones. A sputtered or ALD film isn't made so, and its structure may differ.", "known_errors": "Against PySCF's r²SCAN with all electrons in 11 small molecules, the gradients at In, Ga and Zn were on average 10 to 12% too small with the usual potentials, and 2 to 4% with semicore ones, which free the next s and p shells. With either they were about 4% too small at O, and 3% too large at H. In four cells of amorphous InGaZnO₄, semicore potentials raised In's by 10%, Ga's by 9% and Zn's by 4%. No value here is corrected for that. In five defects' cells with the usual potentials, a cutoff of 600 eV or four k-points moved an element's in r²SCAN by under 1% on average. No larger cell was tried, and no second code has repeated a film.", "lab_check": "Against seven measured couplings of Zn, Ga and O in crystalline oxides and hydroxides, r²SCAN's median miss was 20%, which misses our bar of 15%, LAK's 20% and HSE06's 18%. r²SCAN's were 20 to 26% too small at three Ga, 43% at the one Zn, and up to 17% too large at three O. With semicore potentials, which we tried afterwards, its median miss was 18%. We found none at In or H, or in a film.", "series": "Quadrupole couplings: single H atoms in oxygen vacancies in amorphous In–Zn oxide (In:Zn = 1:1)", "cell": {"name": "cell 2, site 93", "atoms_with_no_defect": "In36 Zn36 O90", "side_Å": 12.77, "film's_density_g/cm³": 6.32}, "charge": "+1", "hydrogen_is": "H on metal", "metals_about_the_vacant_site_in_the_perfect_film": "InZn3", "atoms_within_4_Å_of_the_defect_or_described_below,_by_their_numbers_in_this_cell,_xyz_in_Å": "the vacant site: -0.20 -0.16 0.28; H 161: 0.00 0.00 0.00; Zn 52: -1.69 0.04 -0.81; In 11: 1.00 -1.61 -0.05; Zn 37: 0.81 1.73 0.32; Zn 71: -1.61 -1.12 2.30; O 100: -2.03 -1.82 -0.75; O 88: -0.06 -2.37 1.94; O 120: 2.09 1.49 -1.21; O 101: -2.88 0.15 1.23; O 148: -0.88 2.53 1.12; Zn 50: 1.05 0.59 -2.65; O 145: -0.87 0.35 -2.78; O 127: 1.70 -1.24 -2.17; O 138: 1.82 1.56 1.96; O 96: 2.61 -1.36 1.15; Zn 39: -2.17 1.62 2.37; O 104: -2.78 1.55 -1.22; O 121: -1.06 0.44 3.54; O 151: 0.82 -3.69 -0.42; Zn 56: 2.84 -0.05 2.50; O 155: -0.52 3.16 -2.01; Zn 58: -2.13 3.19 -0.31; In 15: -1.21 -3.63 -1.34", "nuclei": [{"nucleus": "²H of atom 161", "is": "an H on metal", "neighbours_(and_how_many_O_each_metal_has)": "Zn at 1.88 Å (4 O), In at 1.90 Å (4 O), Zn at 1.93 Å (4 O); nearest O at 2.83 and 2.84 Å", "C_Q_MHz": {"r²SCAN": -0.035, "LAK": -0.036, "HSE06": -0.037}, "η": {"r²SCAN": 0.83, "LAK": 0.84, "HSE06": 0.79}}, {"nucleus": "¹⁷O of atom 121", "is": "the most changed O within 4 Å", "neighbours_(and_how_many_O_each_metal_has)": "Zn at 2.00 Å (4 O), Zn at 2.03 Å (4 O), Zn at 2.07 Å (4 O), In at 2.21 Å (6 O)", "from_the_defect_Å": 3.42, "in_the_perfect_film": "Zn at 1.91 Å (4 O), Zn at 1.95 Å (4 O), In at 2.09 Å (6 O)", "moved_from_there_Å": 0.28, "in_the_perfect_film_in_r²SCAN": {"C_Q_MHz": 3.06, "η": 0.5}, "C_Q_MHz": {"r²SCAN": 2.81, "LAK": 2.69, "HSE06": 2.9}, "η": {"r²SCAN": 0.65, "LAK": 0.67, "HSE06": 0.69}}, {"nucleus": "⁶⁷Zn of atom 52", "is": "the nearest metal to an H on metal", "neighbours": "O at 1.89, 1.91, 2.16 and 2.36 Å; H at 1.88 Å; nearest metal In at 3.17 Å", "from_the_defect_Å": 1.86, "in_the_perfect_film": "O at 1.92, 1.95, 1.97 and 2.05 Å; nearest metal Zn at 2.83 Å", "moved_from_there_Å": 0.2, "in_the_perfect_film_in_r²SCAN": {"C_Q_MHz": -21.9, "η": 0.22}, "C_Q_MHz": {"r²SCAN": -31.6, "LAK": -31.9, "HSE06": -32.5}, "η": {"r²SCAN": 0.49, "LAK": 0.48, "HSE06": 0.46}}], "other_atoms_within_4_Å": {"columns": "the atom (and its neighbours), its distance from the defect in Å, C_Q in MHz in the perfect film in r²SCAN, the same here in r²SCAN, LAK and HSE06, and η here in r²SCAN", "rows": ["In 11 (4 O and 1 H, was 5 O) 1.90 230 198 197 208 0.27", "Zn 37 (4 O and 1 H, was 4 O) 1.93 15.8 18.5 18.7 18.9 0.67", "Zn 71 (4 O, was 5 O) 2.64 23.5 21.1 21.6 21.4 0.12", "O 100 (In2Zn, was In2Zn2) 2.67 -1.60 4.12 3.86 4.35 0.34", "O 88 (In2Zn2) 2.76 3.73 3.57 3.39 3.69 0.21", "O 120 (In2Zn2) 2.84 -2.45 -2.81 -2.74 -2.90 0.35", "O 101 (InZn4, was InZn3) 2.86 2.74 -2.32 -2.28 -2.42 0.82", "O 148 (InZn3) 2.90 -2.14 -2.14 -2.09 2.13 0.96", "Zn 50 (4 O) 2.91 26.6 27.2 27.8 27.3 0.45", "O 145 (InZn3) 2.93 1.54 1.40 1.29 1.52 0.62", "O 127 (In2Zn2) 3.02 3.39 3.59 3.42 3.76 0.39", "O 138 (InZn3) 3.10 -1.75 -1.36 -1.30 -1.46 0.22", "O 96 (InZn2) 3.16 4.43 4.59 4.22 4.85 0.59", "Zn 39 (4 O) 3.38 -12.9 -9.6 -9.8 -9.9 0.07", "O 104 (In2Zn2) 3.41 1.47 1.44 1.29 1.57 0.56", "O 151 (In3Zn) 3.74 -2.89 -2.97 -2.87 -3.14 0.47", "Zn 56 (4 O) 3.77 -13.3 -17.1 -17.3 -17.8 0.79", "O 155 (In3Zn) 3.78 2.61 2.75 2.55 2.97 0.73", "Zn 58 (5 O) 3.85 -14.7 -18.2 -18.6 -18.6 0.87", "In 15 (6 O) 3.96 141 -167 -167 -174 0.68"]}, "run_times": ["r²SCAN ground state, with core levels and field gradients, in VASP, 2 runs (162 atoms): 543 to 1,083 s each on 16 vCPUs (AMD EPYC, Intel Xeon).", "LAK ground state, with core levels and field gradients, in VASP (162 atoms): 603 s on 16 vCPUs (Intel Xeon).", "HSE06 ground state, with core levels and field gradients, in VASP (162 atoms): 2,413 s on 16 vCPUs (Intel Xeon)."]}